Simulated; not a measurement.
{"material": "AlN with Lu on 8.33% of the cation sites, as a (0001) film at -2% biaxial strain", "series": ["AlN with 4 X on cation sites, in a cell of 48 formula units, as a film at -2% strain: the element X changes", "AlN with 4 Lu on cation sites, in a cell of 48 formula units, as a film: the strain changes", "AlN with n Lu on cation sites, in a cell of 48 formula units, as a film at -2% strain: the number n changes"], "method": "Plane-wave PAW DFT in our DFT code, with static nuclei, in a neutral periodic cell of 48 formula units, Al44Lu4N48. Structures were searched with the learned potential PET-MAD, which also proposed the steps, and relaxed on r²SCAN+rVV10's forces at the k-point (¼, ¼, ¼). Values in r²SCAN, PBEsol and LDA are each relaxed again in that functional, on its own lattice, and HSE06's are single points on the r²SCAN+rVV10 structures. Energies, gaps and charges are taken on four k-points that include Γ, after a search for lower electronic states, which also tries spin in the main method, and in the others if the gap is narrow. A gap is between the last filled and the first empty level there, a defect's included. The smooth cutoff is centred at 570 eV, or 510 eV in HSE06. The film is a bulk cell with no surfaces, whose plane is held at this strain from the same composition's stress-free wurtzite phase (positive is tensile). Its height is free. The cations are in one fixed quasi-random arrangement. Coordinations are Hoppe's effective ones, with their weighted bond lengths. The layered structure is the wurtzite's own cell, relaxed with each column's mean buckling held at zero, so it needn't be a minimum. Two cells' levels are lined up by the mean electrostatic potential at their N atoms. There is no vibrational, surface or interface energy.", "known_errors": ["The checks against measurements give mean differences, for r²SCAN+rVV10 unless another method is named. Our marks were set beforehand. A value's is in brackets, and changes between compositions or stresses have to be within 50% of their size, with 80% going the right way.", "The lattice constant a, against AlScN and GaScN films: 0.8% off on 13 values (mark 1%); the changes are 31% off; 9 of 9 go the right way. This met our marks.", "The ratio c/a, against AlScN, AlBN, GaScN and ZnMgO films: 0.9% off on 20 values (mark 1.5%); the changes are 33% off; 12 of 12 go the right way. This met our marks.", "The HSE06 gap, against AlScN, AlBN, AlYN and ZnMgO films: 12% off on 13 values (mark 10%); the changes are 39% off; 7 of 8 go the right way. This missed our marks.", "The dopant's share past which rock salt is lower than wurtzite, against where it first appears in films: 33% off on 4 values (mark 25%). This missed our marks. It's 49% against 35 to 40% in AlScN, 37% against 58% in ZnMgO, and 19% against 30% in AlCrN.", "Other dopants weren't checked, nor the effects of vacancies or strain.", "VASP's r²SCAN+rVV10 differs by 1% on 7 energies (of 339 meV per formula unit on average).", "In undoped crystals, on 33 energies (of 350 meV per formula unit on average), the differences from the RPA are 3% for r²SCAN+rVV10, 5% for r²SCAN, 9% for PBEsol, 6% for LDA and 4% for HSE06.", "A doped cell's stress-free phases are searched twice, the second time harder. So a lower form may remain.", "Another quasi-random arrangement of the dopants changed 36 energies between phases by 5% on average, and 27 meV per formula unit at most."], "energy_over_the_wurtzite_phase_meV_per_formula_unit": {"layered hexagonal (held flat)": {"r²SCAN+rVV10": 568.1, "r²SCAN": 569.1, "PBEsol": 525.4, "LDA": 540.4, "HSE06": 566.1, "methods_agree_on_the_sign": "yes"}}, "lowest_of_these": {"r²SCAN+rVV10": "wurtzite", "r²SCAN": "wurtzite", "PBEsol": "wurtzite", "LDA": "wurtzite", "HSE06": "wurtzite"}, "changes": {"from": "AlN with Lu on 8.33% of the cation sites, as a (0001) film at 0% biaxial strain", "the layered hexagonal (held flat) phase's energy over the wurtzite phase's, in meV per formula unit": {"r²SCAN+rVV10": 166.1, "r²SCAN": 161.9, "PBEsol": 163.4, "LDA": 171.5, "HSE06": 163.0, "methods_agree_on_the_sign": "yes"}, "the wurtzite phase's gap, in eV": {"r²SCAN+rVV10": 0.17, "r²SCAN": 0.18, "PBEsol": 0.16, "LDA": 0.16, "HSE06": 0.18, "methods_agree_on_the_sign": "yes"}, "the wurtzite phase's last filled and first empty levels, in eV": {"HSE06": [-0.04, 0.13]}}, "phases": {"wurtzite": {"search": "PET-MAD relaxed 17 starts, of which 17 kept this phase, and r²SCAN+rVV10 refined 1.", "r²SCAN+rVV10": {"a_A": 3.093, "c_A": 5.078, "c_over_a": 1.642, "mean_u": 0.3777, "least_and_most_buckling_of_a_column_A": [0.49, 0.68], "volume_per_cation_site_A3": 21.04, "by_element": {"Al": {"coordination": 4.0, "bond_A": 1.879, "bader_charge_e": 2.5}, "Lu": {"coordination": 4.0, "bond_A": 2.115, "bader_charge_e": 1.92}, "N": {"coordination": 3.9, "bond_A": 1.887, "bader_charge_e": -2.45}}, "mean_stress_in_the_plane_GPa": -9.2}, "r²SCAN": {"a_A": 3.097, "c_A": 5.085}, "PBEsol": {"a_A": 3.101, "c_A": 5.089}, "LDA": {"a_A": 3.077, "c_A": 5.048}, "gap_eV": {"r²SCAN+rVV10": 4.58, "r²SCAN": 4.6, "PBEsol": 3.87, "LDA": 4.13, "HSE06": 5.36}}, "layered hexagonal (held flat)": {"r²SCAN+rVV10": {"a_A": 3.093, "c_A": 4.604, "c_over_a": 1.488, "mean_u": 0.5, "least_and_most_buckling_of_a_column_A": [0.0, 0.0], "volume_per_cation_site_A3": 19.08, "by_element": {"Al": {"coordination": 3.2, "bond_A": 1.779, "bader_charge_e": 2.52}, "Lu": {"coordination": 4.2, "bond_A": 2.067, "bader_charge_e": 1.89}, "N": {"coordination": 3.1, "bond_A": 1.785, "bader_charge_e": -2.47}}, "mean_stress_in_the_plane_GPa": -47.2}, "r²SCAN": {"a_A": 3.097, "c_A": 4.633}, "PBEsol": {"a_A": 3.101, "c_A": 4.589}, "LDA": {"a_A": 3.077, "c_A": 4.529}, "gap_eV": {"r²SCAN+rVV10": 3.37, "r²SCAN": 3.44, "PBEsol": 2.79, "LDA": 2.72, "HSE06": 4.1}, "last_filled_and_first_empty_levels'_shifts_from_the_wurtzite_phase_eV": {"HSE06": [1.39, 0.13]}}}, "r²SCAN+rVV10_structure_of_the_wurtzite_phase": {"cell_A": [[9.28, 0.0, 0.0], [0.0, 10.715, 0.0], [0.0, 0.0, 10.156]], "fractional_positions": {"Al": "0.9987 0.0020 0.0001; 0.1650 0.2505 0.9992; 0.0014 0.1671 0.2500; 0.1595 0.4154 0.2467; 0.9946 0.9994 0.4997; 0.1603 0.2516 0.4992; 0.9997 0.1669 0.7492; 0.1621 0.4175 0.7543; 0.9982 0.5008 0.9996; 0.1642 0.7497 0.0006; 0.0025 0.6673 0.2495; 0.1610 0.9162 0.2451; 0.9938 0.4985 0.5008; 0.1597 0.7533 0.4992; 0.0011 0.6655 0.7497; 0.1619 0.9158 0.7563; 0.3322 0.0002 0.0009; 0.5006 0.2467 0.0063; 0.3299 0.1711 0.2464; 0.5054 0.4095 0.2467; 0.5063 0.2457 0.4938; 0.3307 0.1620 0.7542; 0.3306 0.5020 0.0089; 0.4970 0.7519 0.9950; 0.3291 0.6761 0.2474; 0.5009 0.9201 0.2441; 0.5047 0.7536 0.5066; 0.3279 0.6714 0.7535; 0.5013 0.9168 0.7560; 0.6686 0.0006 0.9992; 0.8337 0.2493 0.9995; 0.6699 0.1639 0.2495; 0.8366 0.4114 0.2506; 0.6738 0.9971 0.4989; 0.8335 0.2485 0.4990; 0.6684 0.1598 0.7477; 0.8384 0.4152 0.7509; 0.6699 0.4977 0.0024; 0.8376 0.7528 0.9960; 0.8382 0.9206 0.2489; 0.6766 0.4979 0.5040; 0.8361 0.7506 0.5063; 0.6710 0.6695 0.7503; 0.8357 0.9174 0.7506", "Lu": "0.3337 0.0001 0.4968; 0.5003 0.4111 0.7538; 0.3313 0.5023 0.4862; 0.6662 0.6697 0.2506", "N": "0.0003 0.0048 0.1858; 0.1643 0.2513 0.1846; 0.9983 0.1638 0.4389; 0.1425 0.4090 0.4293; 0.0003 0.0013 0.6884; 0.1673 0.2506 0.6896; 0.9998 0.1673 0.9364; 0.1659 0.4175 0.9429; 0.9970 0.5018 0.1862; 0.1635 0.7502 0.1857; 0.9977 0.6636 0.4392; 0.1453 0.9114 0.4291; 0.0001 0.4993 0.6888; 0.1633 0.7533 0.6882; 0.0007 0.6656 0.9361; 0.1641 0.9164 0.9434; 0.3301 0.0029 0.1928; 0.5015 0.2435 0.1906; 0.3306 0.1876 0.4297; 0.5239 0.4084 0.4349; 0.3301 0.9952 0.7084; 0.4987 0.2261 0.6783; 0.3331 0.1681 0.9417; 0.4974 0.4160 0.9632; 0.3329 0.5019 0.2024; 0.4825 0.7606 0.1764; 0.3339 0.6932 0.4325; 0.5220 0.9095 0.4285; 0.3165 0.5092 0.6955; 0.4988 0.7507 0.6950; 0.3305 0.6667 0.9405; 0.5013 0.9192 0.9412; 0.6699 0.9997 0.1855; 0.8356 0.2470 0.1876; 0.6716 0.1613 0.4365; 0.8345 0.4134 0.4378; 0.6686 0.9947 0.6877; 0.8323 0.2489 0.6878; 0.6663 0.1673 0.9367; 0.8344 0.4150 0.9375; 0.6716 0.4838 0.1846; 0.8519 0.7606 0.1802; 0.6688 0.6652 0.4612; 0.8348 0.9135 0.4377; 0.6843 0.5064 0.6883; 0.8377 0.7527 0.6930; 0.6676 0.6666 0.9423; 0.8341 0.9190 0.9365"}}, "run_times": ["one phase's search with PET-MAD, and its r²SCAN+rVV10 relaxations in our DFT code (96 atoms): 211 s on 4 vCPUs (AMD EPYC).", "one phase's search with PET-MAD, and its r²SCAN+rVV10 relaxations in our DFT code (96 atoms): 113 s on 8 vCPUs (AMD EPYC).", "one phase's r²SCAN+rVV10 relaxations in our DFT code as a clamped film, with starts and steps from PET-MAD (96 atoms): 175 s on 8 vCPUs (Intel Xeon).", "one route's r²SCAN+rVV10 relaxations and elastic bands in our DFT code, with starts and steps from PET-MAD (96 atoms): 1,057 s on 8 vCPUs (Intel Xeon).", "r²SCAN+rVV10 single points in our DFT code, with a search for lower electronic states and Bader charges (96 atoms): 631 s on 8 vCPUs (Intel Xeon).", "the phases, bands and saddle relaxed again in r²SCAN, in our DFT code, with steps from PET-MAD (96 atoms): 1,020 s on 8 vCPUs (Intel Xeon).", "r²SCAN single points in our DFT code, with a search for lower electronic states (96 atoms): 146 s on 8 vCPUs (Intel Xeon).", "the phases, bands and saddle relaxed again in PBEsol, in our DFT code, with steps from PET-MAD (96 atoms): 542 s on 8 vCPUs (AMD EPYC).", "PBEsol single points in our DFT code, with a search for lower electronic states (96 atoms): 33 s on 8 vCPUs (AMD EPYC).", "the phases, bands and saddle relaxed again in LDA, in our DFT code, with steps from PET-MAD (96 atoms): 501 s on 8 vCPUs (Intel Xeon).", "LDA single points in our DFT code, with a search for lower electronic states (96 atoms): 90 s on 8 vCPUs (AMD EPYC).", "HSE06 single points in our DFT code, with a search for lower electronic states (96 atoms): 25 s on one H100."]}